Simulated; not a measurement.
{"formula": "PtZn2Ga8", "space_group": "C2/m", "property": "electric field gradients and quadrupole couplings", "method": {"name": "r²SCAN", "program": "dft", "known_error": "These runs use's own PAW data, which differ from the ground state's."}, "notes": ["The gradients are for atoms at rest. Vzz is the tensor's principal value of largest size. A coupling is the size of eQVzz/h, for the isotope's tabulated quadrupole moment Q (Stone, IAEA, INDC(NDS)-0833, 2021). A site's number counts its element's sites in the structure's order.", "Spin–orbit coupling is left out, which can move the gradients at and beside Pt. In our tests it moved some heavy elements' by next to nothing, and Bi's in Bi₂Se₃ by over half.", "We haven't compared a gradient at Pt with measurement, so the known error doesn't cover it."], "caution": "Some of these results are doubtful; see the notes after them.", "structure": {"cell": {"a": 10.55, "b": 8.107, "c": 4.742, "beta": 103.05}, "sites": [["Pt", "2a", 0, 0, 0], ["Zn", "4i", 0.1248, 0, 0.5543], ["Ga", "4i", 0.2484, 0, 0.138], ["Ga", "4i", 0.3729, 0, 0.7054], ["Ga", "8j", 0.0636, 0.2823, 0.7865]], "relaxed_in": "r²SCAN", "starting_structure": "a calculated one from the Alexandria database"}, "values": {"sites": {"Pt": {"Vzz_1e21_V_per_m2": -4.41, "asymmetry": 0.13, "Vzz_axis": "at 37° to its shortest bond (to Ga)"}, "Zn": {"Vzz_1e21_V_per_m2": 6.84, "asymmetry": 0.24, "isotope": "67Zn", "quadrupole_coupling_size_MHz": 20.2, "highest_NQR_line_MHz": 5.98}, "Ga1": {"Vzz_1e21_V_per_m2": -7.9, "asymmetry": 0.35, "isotope": "69Ga", "quadrupole_coupling_size_MHz": 32.7, "highest_NQR_line_MHz": 16.7}, "Ga2": {"Vzz_1e21_V_per_m2": -7.82, "asymmetry": 0.24, "isotope": "69Ga", "quadrupole_coupling_size_MHz": 32.3, "highest_NQR_line_MHz": 16.3}, "Ga3": {"Vzz_1e21_V_per_m2": -3.35, "asymmetry": 0.92, "isotope": "69Ga", "quadrupole_coupling_size_MHz": 13.9, "highest_NQR_line_MHz": 7.84}}}, "ground_state": {"method": "r²SCAN", "program": "dft", "energy_above_hull_meV_per_atom": 93, "magnetic_order": "none"}, "notes_on_the_results": {"notes": ["At Pt, a coarser mesh of k-points changes the gradient by 17%.", "By Löwdin's projections in the DFT code, Pt's d orbitals hold 9.07 electrons, and dxy + dx²−y² − (dxz + dyz)/2 − dz² is −0.02, with z along the axis of Vzz. These counts move charge from anions to cations, so they compare only between sites with like neighbours, and to about 0.03 electron. A positive imbalance makes Vzz more positive, but uneven p orbitals, which aren't counted, often outweigh it.", "The gradient at Pt is what is left of large parts that cancel.", "At Zn, Ga1, Ga2 and Ga3, a coarser mesh of k-points may change the gradient by up to a quarter, or by 0.04 × 10²¹ V/m² where it is small.", "Where the asymmetry is near 1, Vzz's sign and axis say little."]}, "run_times": {"this_property": ["r²SCAN single point with electric field gradients (11 atoms, 1,000 k-points): 86 s on 4 vCPUs (Intel Xeon).", "r²SCAN single point with electric field gradients on a coarser k-mesh as a check (11 atoms, 432 k-points): 56 s on 4 vCPUs (Intel Xeon).", "r²SCAN single point (11 atoms, 432 k-points): 11 s on 16 vCPUs (AMD EPYC).", "Together these used 12 vCPU-minutes."]}}